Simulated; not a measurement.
{"formula": "LaRuH5", "space_group": "P2_1/m", "property": "electric field gradients and quadrupole couplings", "method": {"name": "r²SCAN", "program": "dft", "known_error": "In our tests on 74 crystals, 83 quadrupole couplings of various elements lay typically 10% from the measured ones, and within 25% four times in five, though small ones can be far off."}, "notes": ["The gradients are for atoms at rest. Vzz is the tensor's principal value of largest size. A coupling is the size of eQVzz/h, for the isotope's tabulated quadrupole moment Q (Stone, IAEA, INDC(NDS)-0833, 2021). A site's number counts its element's sites in the structure's order.", "Our tests had no ²H."], "caution": "Some of these results are doubtful; see the notes after them.", "structure": {"cell": {"a": 4.719, "b": 4.709, "c": 6.381, "beta": 110.76}, "sites": [["La", "2e", 0.1303, 0.25, 0.282], ["Ru", "2e", 0.3765, 0.25, 0.8303], ["H", "2e", 0.0046, 0.25, 0.6877], ["H", "4f", 0.2972, 0.5162, 0.009], ["H", "4f", 0.3692, -0.0008, 0.643]], "relaxed_in": "r²SCAN", "starting_structure": "a guess, made by putting other elements into another crystal's structure, and relaxing or resizing it with learned potentials"}, "values": {"sites": {"La": {"Vzz_1e21_V_per_m2": 4.07, "asymmetry": 0.34, "Vzz_axis": "at 73° to the line to its nearest atom, an H", "isotope": "139La", "quadrupole_coupling_size_MHz": 20.3, "highest_NQR_line_MHz": 4.29}, "Ru": {"Vzz_1e21_V_per_m2": -8.86, "asymmetry": 0.37, "isotope": "101Ru", "quadrupole_coupling_size_MHz": 98.6, "highest_NQR_line_MHz": 28.8}, "H1": {"Vzz_1e21_V_per_m2": 0.89, "asymmetry": 0.53, "isotope": "2H", "quadrupole_coupling_size_MHz": 0.061, "highest_NQR_line_MHz": 0.054}, "H2": {"Vzz_1e21_V_per_m2": -0.3, "asymmetry": 0.67, "isotope": "2H", "quadrupole_coupling_size_MHz": 0.021, "highest_NQR_line_MHz": 0.019}, "H3": {"Vzz_1e21_V_per_m2": 0.97, "asymmetry": 0.33, "isotope": "2H", "quadrupole_coupling_size_MHz": 0.067, "highest_NQR_line_MHz": 0.056}}}, "ground_state": {"method": "r²SCAN", "program": "dft", "energy_above_hull_meV_per_atom": 0, "magnetic_order": "none"}, "notes_on_the_results": {"notes": ["At Ru, H1, H2 and H3, a coarser mesh of k-points may change the gradient by up to a quarter, or by 0.04 × 10²¹ V/m² where it is small."]}, "run_times": {"this_property": ["r²SCAN single point with electric field gradients, 2 runs (14 atoms): 11 s (672 k-points) and 18 s (1,540 k-points) on 16 vCPUs (Intel Xeon)."]}}